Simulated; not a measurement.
{"formula": "C24H28LiN8PrS4", "space_group": "I-4", "property": "effective masses", "method": {"name": "r²SCAN+rVV10 without spin–orbit coupling or phonons, as the bare bands' conductivity masses, averaged over each edge's carriers at 300 K", "program": "Our DFT code and BoltzTraP2 26.3.1"}, "notes": ["A carrier's mass is the harmonic mean over directions.", "The distance to the next band is the least at one k-point, among the states within 0.1 eV of the edge.", "Real 4f levels, which are left out, can lie within the gap, and then take the place of a band edge.", "Values are capped at 50 mₑ. A heavier mass is only rough, and the interpolation's noise can make it far too light.", "Coordinates of k are in the reciprocal axes of the conventional cell.", "The remaining notes are on the crystal's structure and ground state.", "Pr is calculated as trivalent, with its 4f electrons held in the core, so their moment and levels are left out. Its PAW file is pslibrary's, regenerated with an added f projector that was set by agreement with VASP.", "The gap in r²SCAN+rVV10 is usually too narrow, but the 4f levels that are left out, above all Pr's and Tb's, can really lie inside a wide gap, and make the real one narrower still."], "caution": "Some of these results are doubtful; see the notes after them.", "values": {"electron_mass_mₑ": 4.4, "electron_masses_by_direction_mₑ": {"in the ab plane": 2.9, "along c": "over 50"}, "electron_density_of_states_mass_mₑ": 6.7, "effective_density_of_conduction_states_at_300_K_per_cm3": 4.3e+20, "conduction_bottom_at": "zone-boundary point k = (0.5, 0.5, 0.5)", "distance_to_the_next_conduction_band_eV": 0.24, "hole_mass_mₑ": 6.5, "hole_masses_by_direction_mₑ": {"in the ab plane": 4.4, "along c": "over 50"}, "hole_density_of_states_mass_mₑ": 7.8, "effective_density_of_valence_states_at_300_K_per_cm3": 5.5e+20, "valence_top_at": "zone-boundary point k = (0.5, 0.5, 0.5)", "distance_to_the_next_valence_band_eV": 0.04}, "structure": {"cell": {"a": 10.657, "c": 12.724}, "sites": [["Li", "2a", 0, 0, 0], ["Pr", "2c", 0, 0.5, 0.25], ["C", "8g", 0.0277, 0.1509, 0.7981], ["C", "8g", 0.063, 0.1599, 0.6932], ["C", "8g", 0.1006, 0.8092, 0.8298], ["C", "8g", 0.0824, 0.7746, 0.1595], ["C", "8g", 0.1113, 0.78, 0.4477], ["C", "8g", 0.1176, 0.8189, 0.3356], ["N", "8g", 0.0815, 0.7369, 0.2616], ["N", "8g", 0.1064, 0.1071, 0.872], ["H", "8g", -0.0024, 0.1941, 0.635], ["H", "8g", 0.0241, 0.729, 0.4624], ["H", "8g", 0.1292, 0.849, 0.9047], ["H", "8g", 0.1017, 0.7073, 0.8398], ["H", "8g", 0.1669, 0.1689, 0.2308], ["H", "8g", 0.1187, 0.8617, 0.4988], ["H", "8g", 0.1878, 0.7156, 0.467], ["S", "8g", 0.0467, 0.6604, 0.0687]], "relaxed_in": "r²SCAN+rVV10", "starting_structure": "a measured one from the Crystallography Open Database"}, "ground_state": {"method": "r²SCAN+rVV10", "program": "our DFT code", "energy_above_hull_meV_per_atom": 163, "magnetic_order_without_4f_moments": "none"}, "notes_on_the_results": {"notes": ["Electrons, whose edge lies at the zone-boundary point k = (0.5, 0.5, 0.5): 2.91 mₑ in the ab plane and 4100 along c, with a harmonic mean of 4.37. Their density-of-states mass, with all bands and valleys, is 6.70 mₑ. At the edge's own wavevector, the next band lies 0.46 eV higher. Among the states within 0.1 eV of the edge, that vertical distance falls to about 0.24 eV.", "Holes, whose edge lies at the zone-boundary point k = (0.5, 0.5, 0.5): 4.41 mₑ in the ab plane and 93 along c, with a harmonic mean of 6.46. Their density-of-states mass, with all bands and valleys, is 7.84 mₑ. At the edge's own wavevector, the next band lies 0.26 eV lower. Among the states within 0.1 eV of the edge, that vertical distance falls to about 0.04 eV.", "The remaining notes are on the crystal's structure and ground state.", "The crystal's relaxation moved far from the starting structure.", "Its volume ends 12% smaller and its cell's c ends 8% shorter than in the measured structure from which it began, which is beyond the usual error."], "on_the_method": {"known_error": "We have no test on bands as narrow as its electrons' and holes', whose masses depend strongly on the functional, and whose real carriers often hop as small polarons."}}, "run_times": {"this_property": ["Our DFT code, r²SCAN+rVV10 single point with band energies, 5 runs (66 atoms, 16 k-points): from 16 s (bands at 14 k-points) to 3.2 min (bands at 320 k-points) on 16 vCPUs (AMD EPYC), summing to 8.8 min.", "BoltzTraP2, band interpolation and Boltzmann transport (66 atoms, 8 bands, 180 irreducible k-points): 4 s on 4 vCPUs (AMD EPYC).", "Together these used 2.4 vCPU-hours."]}}